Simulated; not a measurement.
{"molecule": "TiI", "what": "The cross section and rate for the ionisation of titanium monoiodide by electrons, with its polarisability, in the gas", "formula": "ITi", "about": "Each species is calculated as one molecule in vacuum, in its lowest form found. Molecules are chosen to fill series, and some have never been made.", "series": ["The ions of MI, in the gas", "The ions of TiX, in the gas", "The ions of TiClₙI, in the gas", "The ions of TiIₙ, in the gas"], "method": {"structure": "The lowest form found of the neutral, a quartet, from starts that the learned potential OrbMol-v2 proposed. It was relaxed in ωB97X-D3(BJ), in PySCF.", "cross_section": "The binary-encounter-Bethe (BEB) model of Kim and Rudd (Phys. Rev. A 50, 3954), a formula with no fitted constant, on the binding and kinetic energies of Hartree–Fock orbitals from PySCF 2.15.1. Those are in def2-TZVP. The level with the largest share (76%) of the orbital that ωB97X-D3(BJ)'s ion lacks is moved to ωB97M-V's vertical ionisation energy, as is any that lies above that, and the others keep Hartree–Fock's energies, which are often too deep. The rates depend strongly on those levels, so they're rougher than the peak. It's the total over all the ions that a collision gives, but leaves out excitation followed by autoionisation. Orbitals of like energies are listed together. Atoms beyond Ne have that basis uncontracted, and SBKJC core potentials, after Huo and Kim (Chem. Phys. Lett. 319, 576). Ionisation from those cores is left out.", "on_G₀W₀'s_levels": "The same sum, on ωB97X-D3(BJ)'s orbitals in that basis, with their binding energies from PySCF's G₀W₀ (density-fitted, by analytic continuation), and with no level moved. Each estimates a band of the photoelectron spectrum, without spin–orbit coupling, though beyond about 20 eV a real band often breaks up into satellites. Levels that DFT puts deeper than 40 eV only keep DFT's energies, and are marked so. A level's make-up is Löwdin's, in the free atoms' orbitals. Each spin has levels of its own, which only roughly stand for the ion's multiplets.", "dipole_and_polarisability": "ωB97M-V without its VV10 term, in PySCF, with all electrons in x2c-TZVPPall and diffuse functions. The polarisability is the electronic part alone, from the dipole in small static fields."}, "checks_against_measurements": ["On 1 measured peak cross section of a transition metal's compound, BEB on Hartree–Fock's levels is off by 0.30 Å² (2.0%), but that is too few to judge. BEB on G₀W₀'s levels is off by 9.7%.", "The rates, and the cross sections away from the peak, aren't checked.", "On 23 measured first photoelectron bands of transition metals' compounds (mostly closed shells), G₀W₀ is off by a mean of 0.25 eV (2.6%) and at most 0.7 eV, which passes the limit of 5% that was set beforehand. Their deeper levels aren't checked.", "On 16 measured polarisabilities (of hydrides, halides, three metallocenes and OsO4), ωB97M-V is off by a mean of 0.31 Å³ (3.6%), which passes the limit of 6% that was set beforehand, as do its trends. It had no case like this one, so this counts as unchecked."], "doubts": ["Some of these results are doubtful; see the notes after them."], "vertical_ionisation_energy_eV": {"ωB97M-V": 6.87, "PBE0-D3(BJ)": 6.98, "r²SCAN-D4": 6.96, "B2GP-PLYP-D3(BJ)": 6.85, "CCSD(T)": 6.91}, "Hartree–Fock_orbitals_[binding_eV,kinetic_eV,electrons]": [[6.9, 11.2, 1, "moved to the ionisation energy"], [9.4, 19.1, 2], [9.6, 12.5, 2], [10.6, 15.4, 1], [11.0, 15.1, 1], [12.4, 96.4, 2], [23.1, 10.7, 2], [47.0, 64.9, 3], [51.7, 65.1, 3], [77.5, 36.6, 1], [81.4, 36.8, 1]], "BEB_cross_section_Å²": {"8 eV": 0.33, "10 eV": 1.08, "12 eV": 2.58, "15 eV": 4.71, "20 eV": 7.09, "30 eV": 9.37, "50 eV": 10.2, "70 eV": 9.9, "100 eV": 9.01, "200 eV": 6.62, "500 eV": 3.71, "1000 eV": 2.21}, "its_peak": {"eV": 49, "Å²": 10.2}, "BEB_rate_coefficient_for_Maxwellian_electrons_m³_per_s": {"kT = 2 eV": {"value": 1.4e-15, "with_the_methods'_highest_and_lowest_ionisation_energies": [1.3e-15, 1.4e-15]}, "kT = 3 eV": {"value": 7.2e-15, "with_the_methods'_highest_and_lowest_ionisation_energies": [7e-15, 7.2e-15]}, "kT = 5 eV": {"value": 3.1e-14, "with_the_methods'_highest_and_lowest_ionisation_energies": [3e-14, 3.1e-14]}, "kT = 10 eV": {"value": 1.1e-13, "with_the_methods'_highest_and_lowest_ionisation_energies": [1.1e-13, 1.1e-13]}}, "on_G₀W₀'s_levels": {"G₀W₀_levels_[binding_eV,kinetic_eV,electrons,make-up]": [[7.0, 32.3, 1, "66% Ti 4s, 28% Ti 3d"], [7.9, 78.1, 2, "67% Ti 3d, 29% I 5p"], [9.2, 13.1, 2, "95% I 5p"], [9.4, 33.2, 2, "67% I 5p, 32% Ti 3d"], [10.1, 17.1, 2, "85% I 5p"], [19.7, 11.0, 2, "93% I 5s"], [41.5, 64.3, 3, "100% Ti 3p", "DFT's"], [43.9, 64.6, 3, "100% Ti 3p", "DFT's"], [66.8, 36.3, 1, "100% Ti 3s", "DFT's"], [68.9, 36.5, 1, "100% Ti 3s", "DFT's"]], "BEB_cross_section_Å²": {"8 eV": 0.175, "10 eV": 1.04, "12 eV": 2.71, "15 eV": 4.84, "20 eV": 7.25, "30 eV": 9.82, "50 eV": 11.0, "70 eV": 10.9, "100 eV": 10.0, "200 eV": 7.52, "500 eV": 4.26, "1000 eV": 2.55}, "its_peak": {"eV": 54, "Å²": 11.1}, "BEB_rate_coefficient_for_Maxwellian_electrons_m³_per_s": {"kT = 2 eV": 1.3e-15, "kT = 3 eV": 7.2e-15, "kT = 5 eV": 3.2e-14, "kT = 10 eV": 1.1e-13}, "agreement": "Its first level, at 6.97 eV, is 1% above ωB97M-V's vertical ionisation energy without its spin–orbit shift. Its peak is 8% above that on Hartree–Fock's levels, and its rate at kT = 3 eV is within 1% of theirs."}, "in_ωB97M-V": {"dipole_moment_D": 4.91, "mean_polarisability_Å³": 18.4}, "atoms_in_ωB97X-D3(BJ)_Å": "Ti 0.000 0.000 0.000; I -1.689 -1.955 -0.307", "notes_on_the_results": {"doubts": ["In r²SCAN-D4, TiI⁺ at the neutral's structure slid away from the electronic state that it started in."]}, "run_times": ["ωB97X-D3(BJ) relaxations of a neutral species, with its vibrations, and its single points in four functionals and with spin–orbit coupling, and its ions at that structure, its Hartree–Fock orbitals and its dipole in small fields, in PySCF (2 atoms): 386 s on 4 vCPUs (AMD EPYC).", "ωB97X-D3(BJ) single points of a neutral and its cation, with the neutral's Hartree–Fock orbitals and G0W0 levels, in PySCF (2 atoms): 39 s on 4 vCPUs (AMD EPYC)."]}